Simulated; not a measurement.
{"film": "amorphous In–Zn oxide (In:Zn = 5:1)", "defect": "one H in an oxygen vacancy", "method": "Plane-wave PAW DFT in VASP 6.6.1, with the potentials In_d, Ga_d_GW, Zn, O and H, at 450 eV, in a periodic amorphous cell of about 72 metal atoms, made self-consistent at the one k-point (¼, ¼, ¼). Each run begins with a rough one in PBEsol, which in a charged cell gives a BRMIX warning, as it starts from neutral atoms. Every run is a single point at a structure that r²SCAN relaxed in our DFT code, in a cell that a learned potential had quenched. A defect's structure is a minimum from a search about one site. It needn't be the lowest there, nor its charge the stable one. The cell has one defect for about 100 O, and a uniform background cancels any charge. Its O are matched to the perfect film's by the least movement, which also names any vacant site, and a distance from the defect is from the nearest of that site and its H. r²SCAN and LAK are meta-GGAs, and HSE06 is a screened hybrid. A shift is a core electron's binding energy, as XPS sees it, less its element's mean in the perfect cell. An initial-state shift has no hole, and is that of the depth of r²SCAN's 1s level, for the metals too. A shift with the hole comes from the cost in total energy of taking an electron from one atom's O 1s, In 3d, Ga 2p or Zn 2p shell and out of the cell, while the valence electrons relax, without spin, and the atoms and the other core electrons are held. That cost less the 1s level's depth is set against its mean over eight O, or two atoms of that metal, drawn at random from the perfect cell, and the difference is added to the initial-state shift. A defect's cell is aligned with the perfect one on the levels of the half of the atoms that lie furthest from the defect. The atoms described are any hydroxyl's O, the nearest metal to any H on metal and, where electrons are trapped, the nearby metal or pair of metals whose spheres gain most s electrons in r²SCAN. Beside an H, those must also match the metals that hold the electrons in our DFT code. If that leaves no O or no metal, the most changed one is added, which is that within 4 Å whose 1s level the defect moves most, up or down. In, Ga and Zn count as bonded to O within 2.65, 2.35 and 2.5 Å, and to H within 2.45, 2.2 and 2.25, and H to O within 1.3.", "film's_making": "The film is modelled by 7 cubic, periodic and stoichiometric cells of 174 atoms, with no surface and no hydrogen of their own. A learned potential cooled each from a melt, at 30 K/ps from 1,900 to 700 K, at no pressure. Most compositions were cooled more slowly, but those like this one then tend to crystallise. 1 more of this film's cells was dropped for beginning to crystallise. r²SCAN relaxed the cells to zero pressure, though a cube keeps a shear stress of about 1 GPa, and aged them: it put a vacancy (neutral, and +2) or a proton at each O, or a hydride beside each metal atom, relaxed, undid that and relaxed again, and kept any form that was over 0.04 eV lower with no O–O or metal–metal bond. A wider search can still find lower ones. A sputtered or ALD film isn't made so, and its structure may differ.", "known_errors": "An initial-state shift can have the wrong sign beside a defect: in our first 450 or so defects, r²SCAN's hole added 0.4 to 1.0 eV at a hydroxyl, and took 0.3 to 1.0 eV from a metal with trapped electrons, 0.2 ± 0.1 from a hydride's metal and 0.1 ± 0.2 from an O beside a vacancy. Beside a charged defect that was alone, with no free carriers, the shifts would be roughly 0.2 eV higher for each positive charge and lower for each negative one, which can be 100% of them, and that isn't added. The few drawn atoms leave the zero of the shifts with a hole unsure by about 0.04 eV, or 8% of a shift of 0.5 eV. In five defects' cells, a cutoff of 600 eV or four k-points moved r²SCAN's shifts by at most 0.01 eV, or 2% of their mean size. Between gases, such shifts were within about 5% of those of PySCF with all electrons, though each metal had only two or three gases. No larger cell was tried, and no second code has repeated a film.", "lab_check": "Against hydroxyls' measured O 1s shifts in eight crystalline hydroxides and oxyhydroxides, r²SCAN's were 14% (0.16 eV) off on average, mostly too small, which passes our bar of 25%. LAK's and HSE06's were 12% off. In amorphous InGaZnO₄, ZnGa₂O₄ and ZnAl₂O₄, seven separations of O 1s from a metal's line, less the same in that metal's own oxide, were 92% (0.23 eV) off in r²SCAN, which misses that bar, though the sources themselves scatter by 0.1 to 0.3 eV. The shifts of metal–metal bonds in GaSe and InSe had the right sign and were 33% too small, but are too few for a test. No shift at a vacancy or a hydride was checked.", "series": "XPS shifts: single H atoms in oxygen vacancies in amorphous In–Zn oxide (In:Zn = 5:1)", "cell": {"name": "cell 1, site 140", "atoms_with_no_defect": "In60 Zn12 O102", "side_Å": 13.3, "film's_density_g/cm³": 6.63}, "charge": "+1", "hydrogen_is": "H on metal", "metals_about_the_vacant_site_in_the_perfect_film": "In3Zn", "atoms_within_4_Å_of_the_defect_or_described_below,_by_their_numbers_in_this_cell,_xyz_in_Å": "the vacant site: 0.25 0.27 0.16; H 173: 0.00 0.00 0.00; In 29: 0.66 -0.78 -1.52; In 37: -1.36 -1.66 0.87; Zn 67: 1.90 0.99 1.88; O 93: 0.15 -2.64 -0.36; O 98: -2.34 1.44 -0.36; O 104: 0.07 2.02 2.32; O 142: 1.98 0.91 -1.93; In 55: 1.53 2.58 -0.77; O 159: 2.82 -0.62 1.03; In 13: -1.87 1.89 1.55; O 157: 0.38 -1.98 2.26; O 83: -2.02 -0.10 2.26; O 152: -2.65 -1.64 -0.74; O 121: 2.98 1.95 0.52; In 0: 1.93 -2.54 0.85; O 163: -0.48 -1.28 -3.11; O 136: 2.63 -1.62 -1.42; O 134: -0.04 3.74 -0.24; O 127: -0.45 1.98 -2.89; In 11: 3.72 0.14 -0.78; In 54: -0.54 0.14 3.76; O 168: 1.65 0.29 3.69; In 43: -1.83 3.18 -1.34; In 5: -3.86 0.04 -1.01", "atoms": [{"line": "O 1s of atom 121", "is": "the most changed O within 4 Å", "neighbours_(and_how_many_O_each_metal_has)": "Zn at 1.99 Å (4 O), In at 2.04 Å (4 O), In at 2.19 Å (6 O), In at 2.35 Å (6 O)", "from_the_defect_Å": 3.23, "in_the_perfect_film": "Zn at 2.05 Å (5 O), In at 2.12 Å (6 O), In at 2.20 Å (6 O), In at 2.28 Å (6 O)", "moved_from_there_Å": 0.18, "initial-state_shift_in_r²SCAN_eV": 0.72, "of_which_the_change_from_the_perfect_film_eV": 0.58, "shift_with_the_hole_eV": {"r²SCAN": 0.71, "LAK": 0.71, "HSE06": 0.73}}, {"line": "In 3d of atom 29", "is": "the nearest metal to an H on metal", "neighbours": "O at 2.01, 2.14, 2.19 and 2.25 Å; H at 1.83 Å; nearest metal In at 3.22 Å", "from_the_defect_Å": 1.83, "in_the_perfect_film": "O at 2.01, 2.13, 2.15, 2.15 and 2.20 Å; nearest metal In at 3.16 Å", "moved_from_there_Å": 0.1, "initial-state_shift_in_r²SCAN_eV": 0.56, "of_which_the_change_from_the_perfect_film_eV": 0.31, "shift_with_the_hole_eV": {"r²SCAN": 0.43, "LAK": 0.41, "HSE06": 0.45}}], "other_atoms_within_4_Å": {"columns": "the atom (and its neighbours), its distance from the defect in Å, its initial-state shift in r²SCAN, and the change in that from the perfect film, in eV", "rows": ["In 37 (5 O and 1 H, was 6 O) 2.31 0.17 0.16", "Zn 67 (4 O, was 5 O) 2.49 0.88 0.75", "O 93 (In4) 2.67 0.64 0.03", "O 98 (In3) 2.77 0.14 0.21", "O 104 (In3Zn) 2.78 0.80 0.43", "O 142 (In4) 2.79 0.53 0.32", "In 55 (4 O, was 6 O) 2.79 0.72 0.37", "O 159 (In3Zn) 2.85 0.40 0.29", "In 13 (4 O) 3.01 0.41 0.26", "O 157 (In4) 3.03 0.07 0.18", "O 83 (In4) 3.03 0.88 0.19", "O 152 (In3) 3.20 -0.38 0.13", "In 0 (6 O, was 5 O) 3.30 0.36 0.10", "O 163 (In3) 3.40 0.15 -0.01", "O 136 (In4) 3.40 0.25 0.04", "O 134 (In3) 3.50 0.53 0.18", "O 127 (In4, was In5) 3.53 0.01 0.01", "In 11 (6 O) 3.60 0.51 0.22", "In 54 (5 O) 3.69 0.20 0.18", "O 168 (In2Zn2) 3.80 0.39 0.06", "In 43 (6 O) 3.87 -0.02 0.11", "In 5 (6 O) 3.99 -0.28 0.12"]}, "initial-state_shifts_in_r²SCAN_of_the_cell's_101_O": {"mean_change_from_the_perfect_film_of_the_14_within_4_Å_eV": 0.19, "greatest_eV": {"here": 0.88, "at_the_same_sites_in_the_perfect_film": 0.69}, "number_over_+0.8_eV": {"here": 1, "at_the_same_sites_in_the_perfect_film": 0}}, "rough_addition_to_the_shifts_beside_the_defect_if_it_were_alone,_with_no_background_or_free_carriers,_as_a_point_charge_in_the_film's_calculated_static_permittivity_eV": 0.16, "mean_seconds_for_one_hole_on_16_vCPUs,_with_the_last_two_starting_from_r²SCAN's_orbitals": {"the start in PBEsol": 222, "r²SCAN": 338, "LAK": 520, "HSE06": 2163}, "run_times": ["r²SCAN ground state, with core levels and field gradients, in VASP, 2 runs (174 atoms): 441 to 740 s each on 16 vCPUs (AMD EPYC).", "single points with a core hole in r²SCAN, then LAK, then HSE06, in VASP, 2 runs (174 atoms): 2,614 to 3,874 s each on 16 vCPUs (Intel Xeon).", "LAK ground state, with core levels and field gradients, in VASP (174 atoms): 1,091 s on 16 vCPUs (AMD EPYC).", "HSE06 ground state, with core levels and field gradients, in VASP (174 atoms): 2,665 s on 16 vCPUs (Intel Xeon)."]}